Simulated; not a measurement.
{"formula": "Nb2MoSe6", "space_group": "C2/m", "property": "orbital make-up of the electronic states", "method": {"name": "r²SCAN+rVV10, with Löwdin's projections of the states", "program": "our DFT code", "known_error": "In our tests on 61 crystals, our DFT code and VASP agreed within 0.05 eV on a centre and 1 point on a share nine times in ten, but another choice of orbitals often changes a share by 10 to 60% of itself, and typically moves a centre by 0.1 eV, or by 0.3 for an early metal's d and 0.7 for a metal's p."}, "notes": ["Our DFT code projects the states on free atoms' orbitals, made orthogonal by Löwdin's method, and our own script averages over energy, so counts and shares are approximate.", "A shell's centre is the mean energy of the middle 80% of its filled states, over all its element's atoms, and its marks are the means around their 10% and 90% points. Its count includes its share of the bonds, so a formally empty shell has one too.", "Energies are from the Fermi level, and states are counted down to −17 eV. A shell may have gaps between its marks, so its centre is a mean and needn't be a level. Weight in a distant band can pull a mark far out, and the centre too.", "Densities of states are of both spins, and are converged to about 5%, except beside narrow peaks and in dips. Those at the Fermi level are averaged over about 0.1 eV, so beside a steep edge they take in its tail.", "The rest of the states lies in shells that aren't named, such as most elements' outer s, or in no orbital, as between the atoms. Most metals' empty p shells aren't projected on, so their neighbours' counts and shares take in part of that weight.", "These states are calculated without spin–orbit coupling, which would split Se 4p."], "values": {"filled_shells": {"Nb 4d": {"electrons_per_atom": 4.0, "centre_eV": null, "lower_mark_eV": null, "upper_mark_eV": -0.8}, "Mo 4d": {"electrons_per_atom": 5.3, "centre_eV": -2.66, "lower_mark_eV": -6.6, "upper_mark_eV": -0.5}, "Se 4p": {"electrons_per_atom": 4.3, "centre_eV": -3.17, "lower_mark_eV": -5.2, "upper_mark_eV": -1.1}}, "states_at_the_fermi_level_per_eV_per_atom": 0.3, "mean_states_per_eV_per_atom_in_ranges_from_the_fermi_level": {"−1.5 to 0 eV": 0.57, "−0.3 to 0 eV": 0.33, "0 to 0.3 eV": 0.32, "0 to 1.5 eV": 0.41}, "shares_at_the_fermi_level_percent": {"Se 4p": 45, "Nb 4d": 30, "Mo 4d": 21, "the rest": 3}, "states_at_the_fermi_level_per_eV_per_atom_of_its_element": {"Nb 4d": 0.41, "Mo 4d": 0.58, "Se 4p": 0.2}}, "structure": {"cell": {"a": 16.425, "b": 3.445, "c": 7.511, "beta": 111.13}, "sites": [["Nb", "4i", 0.353, 0, 0.7083], ["Mo", "2a", 0, 0, 0], ["Se", "4i", 0.1679, 0, 0.0633], ["Se", "4i", 0.1728, 0, 0.5691], ["Se", "4i", 0.4901, 0, 0.2492]], "relaxed_in": "r²SCAN+rVV10", "starting_structure": "a calculated one from the Alexandria database"}, "ground_state": {"method": "r²SCAN+rVV10", "program": "our DFT code", "energy_above_hull_meV_per_atom": 76, "magnetic_order": "none"}, "notes_on_the_results": {"notes": ["Part of Nb 4d lies far down, among the s bands, which pull its lower mark down to −8.5 eV, and can pull its centre too, which comes out at −3.12 eV, so neither is given as a value.", "Within 1.5 eV of the Fermi level the density of states, per eV and atom and averaged over about 0.1 eV, is highest (0.94) at −0.90 eV. Within 1.5 eV of the Fermi level it is lowest (0.22) at +0.50 eV."]}, "run_times": {"this_property": ["Our DFT code, r²SCAN+rVV10 single point with density of states (9 atoms, 605 k-points, 4,000-point k-mesh for the density of states): 86 s on 16 vCPUs (AMD EPYC)."]}}